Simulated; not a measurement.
{"formula": "Ta3V2W", "space_group": "Cmmm", "property": "electric field gradients and quadrupole couplings", "method": {"name": "r²SCAN", "program": "dft", "known_error": "In our tests on 74 crystals, none a known magnet or with a U, 83 quadrupole couplings lay typically 10% from the measured ones, but small ones can be far off, and in four salts with nearly degenerate d orbitals Fe's Mössbauer splittings were mostly 1.6 to 3 times too large."}, "notes": ["The gradients are for atoms at rest. Vzz is the tensor's principal value of largest size. A coupling is the size of eQVzz/h, for the isotope's tabulated quadrupole moment Q (Stone, IAEA, INDC(NDS)-0833, 2021). A site's number counts its element's sites in the structure's order.", "Spin–orbit coupling is left out, which can move the gradients at and beside Ta and W. In our tests it moved some heavy elements' by next to nothing, and Bi's in Bi₂Se₃ by over half.", "We haven't compared a gradient at W with measurement, so the known error doesn't cover it.", "The remaining notes are on the crystal's structure and ground state.", "A non-collinear magnetic order, of which none was calculated, may be lower.", "r²SCAN can give a metal moments that are too large, or that the real one lacks, and can choose the wrong order.", "r²SCAN's large moments on V made several metals' volumes over 5% too large in our tests."], "caution": "Some of these results are doubtful; see the notes after them.", "values": {"sites": {"Ta1": {"Vzz_1e21_V_per_m2": 9.93, "asymmetry": 0.56, "isotope": "181Ta", "quadrupole_coupling_size_MHz": 761, "highest_NQR_line_MHz": 158}, "Ta2": {"Vzz_1e21_V_per_m2": -3.89, "asymmetry": 0.97, "isotope": "181Ta", "quadrupole_coupling_size_MHz": 298, "highest_NQR_line_MHz": 57.4}, "V1": {"Vzz_1e21_V_per_m2": -0.43, "asymmetry": 0.94, "Vzz_axis": "along a", "isotope": "51V", "quadrupole_coupling_size_MHz": 0.543, "highest_NQR_line_MHz": 0.105}, "V2": {"Vzz_1e21_V_per_m2": 0.18, "asymmetry": 0.14, "Vzz_axis": "along b", "isotope": "51V", "quadrupole_coupling_size_MHz": 0.228, "highest_NQR_line_MHz": 0.049}, "V3": {"Vzz_1e21_V_per_m2": 0.35, "asymmetry": 0.78, "Vzz_axis": "at 73° to its shortest bond (to Ta)", "isotope": "51V", "quadrupole_coupling_size_MHz": 0.442, "highest_NQR_line_MHz": 0.089}, "W": {"Vzz_1e21_V_per_m2": 3.81, "asymmetry": 0.76}}}, "structure": {"cell": {"a": 4.515, "b": 13.612, "c": 6.388}, "sites": [["Ta", "4k", 0, 0, 0.2501], ["Ta", "8n", 0, 0.3325, 0.2493], ["V", "2b", 0.5, 0, 0], ["V", "2c", 0.5, 0, 0.5], ["V", "4i", 0, 0.1671, 0], ["W", "4j", 0, 0.1645, 0.5]], "relaxed_in": "r²SCAN", "starting_structure": "a calculated one from the Alexandria database"}, "ground_state": {"method": "r²SCAN", "program": "dft", "energy_above_hull_meV_per_atom": 88, "magnetic_order": "antiferromagnetic"}, "notes_on_the_results": {"notes": ["At V2, a coarser mesh of k-points changes the gradient by 8%.", "By Löwdin's projections, V1's d orbitals hold 3.89 electrons, and dxy + dx²−y² − (dxz + dyz)/2 − dz² is +0.01, with z along the axis of Vzz; V2's d orbitals hold 3.88 electrons, and dxy + dx²−y² − (dxz + dyz)/2 − dz² is +0.02, with z along the axis of Vzz; V3's d orbitals hold 3.93 electrons, and dxy + dx²−y² − (dxz + dyz)/2 − dz² is +0.01, with z along the axis of Vzz. These counts move charge from anions to cations, so they compare only between sites with like neighbours, and to about 0.03 electron. A positive imbalance makes Vzz more positive, but uneven p orbitals, which aren't counted, often outweigh it.", "At Ta1, Ta2 and W, a coarser mesh of k-points may change the gradient by up to a quarter, or by 0.04 × 10²¹ V/m² where it is small.", "The gradients are those of the magnetic state, whose order, uneven filling of the orbitals or slight distortion can give a site a gradient or an asymmetry that the structure's symmetry forbids. Where it makes a site's atoms differ, the largest is given. Vzz runs from +6.10 to +9.93 at Ta1 and from −3.89 to −2.86 at Ta2. An NQR line leaves out the hyperfine field of that order, which would split it.", "Where the asymmetry is near 1, Vzz's sign and axis say little."]}, "run_times": {"this_property": ["r²SCAN single point with electric field gradients, 2 runs (24 atoms, spin-polarised): 3.3 min (216 k-points) and 8.1 min (576 k-points) on 16 vCPUs (AMD EPYC).", "r²SCAN single point (24 atoms, 216 k-points, spin-polarised): 4.2 min on 16 vCPUs (AMD EPYC).", "Together these used 4.2 vCPU-hours."]}}